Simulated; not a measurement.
{"formula": "Fe(SO4)2", "space_group": "P1", "property": "orbital make-up of the electronic states", "method": {"name": "r²SCAN+U (U = 2.5 eV on Fe), with Löwdin's projections of the states", "program": "our DFT code", "known_error": "In our tests on eleven compounds of Cr to Ni, VASP's U, which acts on other orbitals than our DFT code's, gave the d states 1 to 9 points more of the valence edge, in one made the lowest empty state another band's, and moved the d states' centre up by up to 0.4 eV and the anion's p down by up to 0.6 in the five where those were compared, while another choice of orbitals often changes a share by 10 to 60% of itself."}, "notes": ["Our DFT code projects the states on free atoms' orbitals, made orthogonal by Löwdin's method, and our own script averages over energy, so counts and shares are approximate.", "A shell's centre is the mean energy of the middle 80% of its filled states, over all its element's atoms, and its marks are the means around their 10% and 90% points. Its count includes its share of the bonds, so a formally empty shell has one too.", "What a shell has below the lowest energy that is counted, as in the 2s bands of N, O and F, is left out, so its count can be short.", "Energies are from the valence-band top, and states are counted down to −12 eV. A shell may have gaps between its marks, so its centre is a mean and needn't be a level. Weight in a distant band can pull a mark far out, and the centre too.", "The U lowers the filled states of the shell that it acts on and raises the empty ones, so these figures depend on its size.", "The shares of the highest filled and the lowest empty state are means over any states that are degenerate with them. Those within 0.3 eV can differ, since a flatter band nearby can outweigh that state.", "The rest of the states lies in shells that aren't named, such as most elements' outer s, or in no orbital, as between the atoms. Most metals' empty p shells aren't projected on, so their neighbours' counts and shares take in part of that weight.", "The remaining notes are on the crystal's structure and ground state.", "In our tests on oxides, the gap in r²SCAN with a U missed measured ones by 0.5 eV on average, and was about as often too wide as too narrow.", "r²SCAN+U can choose the wrong magnetic order, or give one to a crystal that really has none."], "caution": "The crystal's structure or ground state is in some doubt; see the notes after the results.", "structure": {"cell": {"a": 8.152, "b": 8.182, "c": 8.839, "alpha": 90.31, "beta": 117, "gamma": 119.34}, "sites": [["Fe", "1a", 0, 0, 0], ["Fe", "1a", 0.0045, 0.4941, 0.5173], ["Fe", "1a", 0.4075, 0.1999, 0.611], ["S", "1a", 0.198, 0.8017, 0.312], ["S", "1a", 0.2196, 0.8918, 0.8165], ["S", "1a", 0.4971, 0.6071, 0.8064], ["S", "1a", 0.5027, 0.3881, 0.3182], ["S", "1a", 0.9208, 0.3131, 0.8201], ["S", "1a", 0.9243, 0.1046, 0.3252], ["O", "1a", 0.0115, 0.3167, 0.3678], ["O", "1a", 0.0346, 0.6736, 0.3575], ["O", "1a", 0.0439, 0.7043, 0.6721], ["O", "1a", 0.084, 0.8296, 0.1412], ["O", "1a", 0.0867, 0.0705, 0.4692], ["O", "1a", 0.0948, 0.463, 0.9859], ["O", "1a", 0.1092, 0.9785, 0.8422], ["O", "1a", 0.307, 0.2338, 0.1517], ["O", "1a", 0.3288, 0.7257, 0.3124], ["O", "1a", 0.3426, 0.6378, 0.6573], ["O", "1a", 0.3487, 0.8629, 0.9797], ["O", "1a", 0.3726, 0.028, 0.7619], ["O", "1a", 0.377, 0.9944, 0.4526], ["O", "1a", 0.4302, 0.4006, 0.7675], ["O", "1a", 0.443, 0.3707, 0.4589], ["O", "1a", 0.4843, 0.6465, 0.9626], ["O", "1a", 0.5745, 0.5829, 0.3034], ["O", "1a", 0.6776, 0.3479, 0.3726], ["O", "1a", 0.7192, 0.7362, 0.8361], ["O", "1a", 0.7209, 0.9858, 0.3212], ["O", "1a", 0.7239, 0.3262, 0.7523], ["O", "1a", 0.8531, 0.1119, 0.8348], ["O", "1a", 0.9065, 0.0501, 0.1564], ["O", "1a", 0.9816, 0.3335, 0.682]], "relaxed_in": "r²SCAN+U (U = 2.5 eV on Fe)", "starting_structure": "a calculated one from the Alexandria database"}, "values": {"filled_shells": {"Fe 3d": {"electrons_per_atom": 5.6, "centre_eV": -6.2, "lower_mark_eV": -8.6, "upper_mark_eV": -2.4}, "S 3p": {"electrons_per_atom": 1.2, "centre_eV": -6.24, "lower_mark_eV": -8.1, "upper_mark_eV": -3.2}, "O 2p": {"electrons_per_atom": 4.8, "centre_eV": -3.17, "lower_mark_eV": -7.7, "upper_mark_eV": -0.6}}, "shares_within_0.3_eV_of_the_valence_band_top_percent": {"O 2p": 96, "Fe 3d": 2, "the rest": 1}, "shares_within_0.3_eV_of_the_conduction_band_bottom_percent": {"O 2p": 95, "Fe 3d": 3, "S 3p": 1, "the rest": 2}, "shares_of_the_highest_filled_state_percent": {"O 2p": 97, "Fe 3d": 1, "the rest": 1}, "shares_of_the_lowest_empty_state_percent": {"O 2p": 94, "Fe 3d": 4, "the rest": 2}, "other_spins_edge_below_the_valence_band_top_eV": 0.21, "other_spins_edge_above_the_conduction_band_bottom_eV": 1.87, "top_and_bottom_have_opposite_spins": false}, "ground_state": {"method": "r²SCAN+U", "program": "our DFT code", "energy_above_hull_meV_per_atom": 102, "magnetic_order": "ferrimagnetic"}, "notes_on_the_results": {"notes": ["The remaining notes are on the crystal's structure and ground state.", "The crystal's relaxation began in space group R3 with 33 atoms in the primitive cell, and didn't keep that symmetry.", "The electrons with a U may settle in several states, and this is the lowest that a search found in this cell."]}, "run_times": {"this_property": ["Our DFT code, r²SCAN+U single point with density of states (33 atoms, 100 k-points, 576-point k-mesh for the density of states, spin-polarised): 7.8 min on 16 vCPUs (AMD EPYC)."]}}